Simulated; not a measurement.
{"step": "BH* → B* + H*", "face": "Mo(110)", "about": "Part of a network of reactions for the thermal atomic layer deposition of Mo on itself. The slab was cut from the crystal at rev-vdW-DF2's lattice (a = 3.149 Å), and is 6.7 Å thick, with its lowest 50% of atoms held. In rev-vdW-DF2's tests of this slab with Cl, CO and an adatom, a finer k-mesh than the energies' moved an energy of adsorption by up to 0.03 eV (1.5%), a wider cell (where the site was the same) by 0.02 eV (0.8%), and more held layers by 0.02 eV (0.9%), where the percentages are of those energies' mean size. ", "method": "Plane-wave PAW DFT in our DFT code. rev-vdW-DF2 made the structures and vibrations, from starts that learned potentials proposed, and r²SCAN+rVV10, optB88-vdW and RPBE are single points on those structures. optB88-vdW is close kin to rev-vdW-DF2, so their agreement shows little, and RPBE has no dispersion, so it binds large fragments too weakly. A star marks what is adsorbed. Each fragment is alone in its cell on a clean face, where a film that grows is crowded and rough. Energies are electronic, with no zero-point energy unless they say so. The slab is Mo64, with its lowest 32 atoms held, in a cell of 1.12 nm² by 22.5 Å, with a dipole correction. Its k-mesh is 2×2 shifted for structures and 3×3 for energies, which are extrapolated from a Gaussian smearing of 0.2 eV. Each energy had a search for lower electronic states. rev-vdW-DF2's also tested for a magnet, and the other methods have spin only where it found one. Wavenumbers are with the slab held still, so by the reduced mass the stretch of a bond to one of its atoms is too low, by up to about half where that atom is much the lighter. Reactants and products are each at their lowest found, and apart, from runs that aren't among those timed here. Atoms count as bonded within 1.22 times the sum of their covalent radii plus 0.1 Å, and hollows of different stacking aren't told apart.", "search": "The learned potential PET-MAD began 18 scans and 40 guesses with the bonds half made, and refined the lowest, which it also tried at 24 other places. Another learned potential climbed from 32 copies of the lowest tops. DFT tried 1 of the lowest paths, and a lower one may exist. Moves between sites and conformers are taken to be faster than the step. One calculator jumped between all these structures, which is the likely cause of any warning on its trajectory's energy.", "known_errors": ["Against 15 barriers of small molecules on Ru, Rh, Ir and NiAl, derived from measurements (three are those of functionals that match molecular beams, one of them RPBE), the mean absolute error was 0.41 eV (46% of the mean size) in rev-vdW-DF2, 0.50 (55%) in r²SCAN+rVV10, 0.35 (39%) in optB88-vdW and 0.16 (18%) in RPBE. On average rev-vdW-DF2 put the 7 from the gas 0.56 eV (77%) too low, the 5 splittings on the surface 0.29 eV (31%) too low and the 3 recombinations 0.28 eV (22%) too high. In rev-vdW-DF2, 29 differences between them of over 0.2 eV (0.87 on average) were 58% off, and 86% had the right sign. So rev-vdW-DF2 missed our pass mark (0.2 eV and 25%, with differences under 50% off and 85% right in sign). RPBE met it. Trends between faces are barely tested. No measured case had a halogen, a precursor or a large ligand, or was on Mo or a silicide.", "A random 162 steps were searched again on PET-MAD alone, about three times as hard and from another seed. In rev-vdW-DF2 its top was over 0.1 eV lower (about 14% of a typical barrier) in 24, and that much higher in 11. Only 10 of the lower ones were converged saddles that lead to the products, and those were at most 0.5 eV lower.", "As a test of the program alone, VASP made r²SCAN+rVV10 single points on the same structures for 1099 steps of smaller fragments without spin. Its barriers differed from our DFT code's by a mean 0.004 eV (0.6% of their mean size), and by at most 0.03."], "outcome": "The top is a saddle that was converged on DFT's forces, with a negative curvature along its mode. DFT relaxations from its two sides gave the structures before and after it. Those could stop at 0.05 eV/Å, so either may be a shelf and no true minimum.", "top_above_the_reactants_eV": {"rev-vdW-DF2": 0.42, "r²SCAN+rVV10": 0.39, "optB88-vdW": 0.47, "RPBE": 0.44, "range": "0.08 eV, 19% of their mean size (0.08 eV without RPBE)"}, "reaction_energy_eV": {"rev-vdW-DF2": -0.02, "r²SCAN+rVV10": -0.08, "optB88-vdW": 0.0, "RPBE": 0.01, "range": "0.09 eV, of values near zero (0.08 eV without RPBE)", "signs": "too near zero to tell"}, "rates": {"about": "By transition-state theory, at kT/h over the highest in free energy of the top and the two sides, with no tunnelling, diffusion or count of equivalent paths. Where two fragments meet, a constant is per site, and is to be multiplied by both coverages. The adsorbate's atoms vibrate harmonically on a rigid slab, with imaginary modes and those under 50 cm⁻¹ raised to that, which understates the entropy of what is loosely bound.", "°C": [200, 300, 400], "forward": {"rev-vdW-DF2_zero_point_change_to_the_top_eV": -0.06, "rev-vdW-DF2_prefactor_over_the_top_at_300_°C_per_s": "5.7e+12", "log10_rate_constant_per_s": {"rev-vdW-DF2": [8.9, 9.6, 10.1], "r²SCAN+rVV10": [9.3, 9.9, 10.3], "optB88-vdW": [8.4, 9.2, 9.7], "RPBE": [8.7, 9.4, 9.9], "range": [0.9, 0.7, 0.6], "range_without_RPBE": [0.9, 0.7, 0.6]}}, "backward": {"rev-vdW-DF2_zero_point_change_to_the_top_eV": -0.03, "rev-vdW-DF2_prefactor_over_the_top_at_300_°C_per_s": "9.9e+12", "log10_rate_constant_per_s": {"rev-vdW-DF2": [8.7, 9.5, 10.0], "r²SCAN+rVV10": [8.3, 9.2, 9.8], "optB88-vdW": [8.4, 9.2, 9.8], "RPBE": [8.7, 9.5, 10.0], "range": [0.4, 0.3, 0.2], "range_without_RPBE": [0.4, 0.3, 0.2]}}}, "in_rev-vdW-DF2": {"apart": {"BH*": "B to 4 Mo; H to 1 Mo", "B*": "B to 4 Mo", "H*": "H to 3 Mo"}, "along_the_path": {"before": {"eV_against_the_top_on_the_structures_mesh": -0.39, "parting_B1–H2_Å": 1.25, "bonded": "B to 4 Mo; H to 1 Mo"}, "top": {"eV_against_the_top_on_the_structures_mesh": 0.0, "parting_B1–H2_Å": 1.79, "bonded": "B to 4 Mo; H to 2 Mo"}, "after": {"eV_against_the_top_on_the_structures_mesh": -0.26, "parting_B1–H2_Å": 2.5, "bonded": "B to 4 Mo; H to 3 Mo"}}, "at_the_top": {"bonds_to_the_slab_Å": {"B1–Mo(s)": [2.09, 2.1, 2.41, 2.48], "H2–Mo(s)": [1.9, 2.01]}, "bader_charge_e": -0.9, "bader_charges_e": {"B1": -0.57, "H2": -0.32}, "work_function_eV": {"clean": 4.84, "with_it": 4.93}, "d_band_centre_of_the_bonded_atoms_when_clean_eV": -0.21, "largest_move_of_a_slab_atom_Å": 0.13, "wavenumbers_cm-1": "798i 279 512 553 901 1303", "structure_Å": "B1 0.00 0.00 1.23; H2 0.31 -1.76 1.35; Mo(s) -0.98 -1.39 0.00; Mo(s) -1.75 1.22 0.10; Mo(s) 1.81 -1.27 0.10; Mo(s) 1.00 1.36 0.00"}}, "run_times": ["a search for a fragment's poses with the learned potential PET-MAD (66 atoms): 68 s on 16 vCPUs (AMD EPYC).", "a search for a step's saddles with the learned potential PET-MAD (66 atoms): 159 s on 16 vCPUs (AMD EPYC).", "rev-vdW-DF2 search for a saddle and its ends in our DFT code, with the learned potential PET-MAD choosing the steps (66 atoms): 463 s on 16 vCPUs (AMD EPYC).", "rev-vdW-DF2 relaxation of a slab in our DFT code (64 atoms): 29 s on 16 vCPUs (AMD EPYC).", "rev-vdW-DF2 single point on a slab in our DFT code, with a search for lower electronic states, 3 runs (64 to 66 atoms): 19 to 335 s each on 16 vCPUs (AMD EPYC).", "r²SCAN+rVV10 single point on a slab in our DFT code, with a search for lower electronic states, 2 runs (64 to 66 atoms): 123 to 162 s each on 16 vCPUs (AMD EPYC).", "optB88-vdW single point on a slab in our DFT code, with a search for lower electronic states, 2 runs (64 to 66 atoms): 37 to 65 s each on 16 vCPUs (AMD EPYC).", "RPBE single point on a slab in our DFT code, with a search for lower electronic states, 2 runs (64 to 66 atoms): 32 to 51 s each on 16 vCPUs (AMD EPYC).", "searches for saddles and their ends with a learned potential, and not DFT (66 atoms): 12 s on one shared H100.", "rev-vdW-DF2 force constants of an adsorbate by finite differences in our DFT code (66 atoms): 207 s on 16 vCPUs (AMD EPYC)."]}